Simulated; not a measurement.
{"formula": "FeAsO4", "space_group": "P3_121", "property": "band gap and magnetic moments under pressure", "method": {"name": "r²SCAN+U (U = 2.5 eV on Fe), from cells of slightly less and more volume with the shape and atoms relaxed, at 0 K", "program": "dft", "known_error": "In our tests of r²SCAN on nine mostly stiff crystals without moments, the gap's dE/d ln V was on average 1.0 eV from the measured one and its dE/dP 7 meV per GPa, though a soft crystal's error per GPa can be many times that, and those tests say nothing of a magnet's slopes."}, "notes": ["The remaining notes are on the crystal's structure and ground state.", "In our tests on oxides, the gap in r²SCAN with a U missed measured ones by 0.5 eV on average, and was about as often too wide as too narrow.", "r²SCAN+U can choose the wrong magnetic order, or give one to a crystal that really has none."], "caution": "Some of these results are doubtful; see the notes after them.", "values": {"gap_slope_with_pressure_meV_per_GPa": 17.5, "gap_slope_with_log_volume_eV": -0.42, "least_direct_gap_slope_with_log_volume_eV": -0.42, "log_moment_slope_with_log_volume": 0.0, "hydrostatic_bulk_modulus_GPa": 24.3}, "structure": {"cell": {"a": 5.134, "c": 11.617}, "sites": [["Fe", "3a", 0.4507, 0, "1/3"], ["As", "3b", 0.4467, 0, "5/6"], ["O", "6c", 0.0874, 0.6801, 0.2803], ["O", "6c", 0.1102, 0.7113, 0.7939]], "relaxed_in": "r²SCAN+U (U = 2.5 eV on Fe)", "starting_structure": "a guess, made by putting other elements into another crystal's structure, and relaxing or resizing it with learned potentials"}, "ground_state": {"method": "r²SCAN+U", "program": "dft", "energy_above_hull_meV_per_atom": 27, "band_gap_eV": 3.26, "magnetic_order": "antiferromagnetic"}, "notes_on_the_results": {"notes": ["With 2% less and more volume (steps of 0.02 in ln V), and the shape and atoms relaxed, in the same magnetic order, the pressure changes by +0.50 and −0.47 GPa, which is a bulk modulus of 24.3 GPa. Each 1% of volume changes a by 0.41% and c by 0.17%.", "The r²SCAN+U gap changes by +8 meV when squeezed and by −8 meV when stretched, so dE/d ln V is −0.42 eV and dE/dP is 17.5 meV per GPa.", "The gap stays direct, so the least direct gap has nearly the same slope.", "The integral of the spin density's size, which is 0.82 μB per atom, changes by 0.00% when squeezed and by 0.00% when stretched, so d ln m/d ln V is 0.00.", "A slope of under 1 eV in the volume is within the method's error, so even its sign is unsure.", "The remaining notes are on the crystal's structure and ground state.", "The crystal lies 27 meV per atom above another structure of this formula, one from our own calculations in space group Pbcn.", "Another structure of this formula, a measured one (COD 1544550) in space group P2_1/c, lies 24 meV per atom below the crystal."]}, "run_times": {"this_property": ["r²SCAN+U relaxation in a fixed cell, 5 runs (36 atoms, 144 k-points, spin-polarised): from 48 s (2 steps) to 1.7 min (4 steps) on 16 vCPUs (Intel Xeon), summing to 6.4 min.", "r²SCAN+U single point with band energies, 3 runs (36 atoms, 144 k-points, bands at 13 k-points, spin-polarised): 50 to 71 s each on 16 vCPUs (Intel Xeon), summing to 3.0 min.", "Together these used 2.5 vCPU-hours."]}}